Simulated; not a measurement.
{"formula": "ZnHfN2", "space_group": "I-42d", "property": "large polarons", "method": {"name": "r²SCAN, by Fröhlich's model and Feynman's solution of it, from the band masses, the Born charges and the vibrations at Γ", "program": "dft", "known_error": "In our tests on six simple semiconductors and halides, the electrons' coupling lay within 20% of the value that follows from measurements in five (listed by Devreese, arXiv:cond-mat/0004497) and was half of it in CuCl (whose measured phonon we took from memory), and holes, edges of d or f bands and compounds of Pb, Bi or Po weren't tested."}, "notes": ["Spin–orbit coupling is left out. Where an edge is made of the levels of Hf, other than s levels, it can change that carrier's mass severalfold, and the other values change with the mass.", "Masses are in electron masses, at the polar phonons' energy from each band edge, and α is the Fröhlich coupling. The model leaves out short-range forces, which can trap a carrier whatever its α.", "Here k is in the reciprocal vectors of the cell that is given.", "The remaining notes are on the crystal's structure and ground state.", "The gap in r²SCAN is typically 20 to 30% too narrow, by our tests."], "values": {"electron_frohlich_coupling": 0.766, "electron_polaron_binding_meV": 59, "electron_polaron_mass_m_e": 0.71, "hole_frohlich_coupling": null, "hole_polaron_binding_meV": null, "hole_polaron_mass_m_e": null, "mean_longitudinal_polar_phonon_meV": 77}, "structure": {"cell": {"a": 4.701, "c": 9.727}, "sites": [["Zn", "4a", 0, 0, 0], ["Hf", "4b", 0, 0, 0.5], ["N", "8d", 0.2535, 0.25, 0.125]], "relaxed_in": "r²SCAN", "starting_structure": "a calculated one from the Alexandria database"}, "ground_state": {"method": "r²SCAN", "program": "dft", "energy_above_hull_meV_per_atom": 86, "magnetic_order": "none"}, "notes_on_the_results": {"notes": ["ε∞ is 6.26 and ε₀ is 11.4, and 1/ε∞ − 1/ε₀, as a mean over directions, is 0.0717. The longitudinal polar modes that screen most lie between 54 and 92 meV.", "Electrons, at Γ: the conductivity mass is 0.62, and α uses ⟨√m⟩² = 0.63. Summed over the polar modes, α is 0.77, and with a mean phonon of 77 meV the length √(ħ/2mω) is 8.9 Å. The polaron is bound by 59.5 meV, and its mass is 0.71.", "Holes, at a point near k = (0.37, 0.37, 0): the conductivity mass is 1.2, and α uses ⟨√m⟩² = 1.2. Summed over the polar modes, α is 1.07, and with a mean phonon of 77 meV the length √(ħ/2mω) is 6.4 Å. The polaron is bound by 83.4 meV, and its mass is 1.4. None of these numbers for the holes counts as a value, since in r²SCAN another valley at a point near k = (0.4, 0, 0), or a flat stretch of the band, lies within 0.05 eV of their edge, and the model leaves that out.", "The remaining notes are on the crystal's structure and ground state.", "The crystal lies 86 meV per atom above another structure of this formula, one from the Materials Project in space group P3m1."]}, "run_times": {"this_property": ["r²SCAN DFPT Γ-point phonons, permittivity and Born charges with their ground state (8 atoms, 75 k-points, further k-points of its own for the field's response): 52 s on 4 vCPUs (Intel Xeon).", "r²SCAN single point with band energies, 5 runs (8 atoms, 75 k-points): from 6 s (bands at 17 k-points) to 24 s (bands at 92 k-points) on 4 vCPUs (Intel Xeon), summing to 66 s.", "Together these used 7.9 vCPU-minutes."]}}